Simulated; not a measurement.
{"formula": "Ca2Au3Ga", "space_group": "Pmm2", "property": "relaxed structure and formation energy", "method": {"name": "r²SCAN", "program": "dft", "known_error": "On alloys and other crystals with few anions or none in our tests, it missed measured formation enthalpies by 0.05 eV per atom and volumes by 1.5% on average. Its competing phases and elements may have used any of our builds. Put on one zero, their energies agreed within 0.13 meV per atom in nine of ten, but about one magnetic run in fifty ended in another state."}, "notes": ["A learned potential took the relaxation's first steps, and DFT finished it. No distortion of lower symmetry was looked for, except any that an order of spins or orbitals brings, so the crystal may be unstable against one.", "The values with spin–orbit coupling rest on a further run, with no atom moved. All the others leave it out.", "The hull is built from a list of measured and predicted phases of these elements, in the same method. Most of those were relaxed by a learned potential and then loosely by DFT, which in a few left the potential's cell as it was.", "In our tests the cohesive energies of 22 transition metals missed by 0.4 eV per atom on average, and a compound carries its elements' errors in proportion.", "The states at the Fermi level are averaged over about 0.1 eV.", "A label such as Ca1 counts that element's sites, in the structure's order.", "The formation energy is relative to fcc Ca, fcc Au and α-Ga."], "structure": {"cell": {"a": 3.658, "b": 4.564, "c": 8.003}, "sites": [["Ca", "1a", 0, 0, 0], ["Ca", "1b", 0, 0.5, 0.4739], ["Au", "1c", 0.5, 0, 0.3277], ["Au", "1c", 0.5, 0, 0.6737], ["Au", "1d", 0.5, 0.5, 0.1304], ["Ga", "1d", 0.5, 0.5, 0.8107]], "relaxed_in": "r²SCAN", "before_relaxation": {"source": "a calculated one from the Alexandria database", "space_group": "Pmm2", "cell": {"a": 3.61, "b": 4.665, "c": 8.092}, "sites": [["Ca", "1a", 0, 0, 0], ["Ca", "1b", 0, 0.5, 0.4709], ["Au", "1c", 0.5, 0, 0.3261], ["Au", "1c", 0.5, 0, 0.6729], ["Au", "1d", 0.5, 0.5, 0.129], ["Ga", "1d", 0.5, 0.5, 0.8082]]}}, "values": {"formation_energy_eV_per_atom": -0.753, "energy_above_hull_meV_per_atom": 17, "cohesive_energy_eV_per_atom": 3.63, "band_gap_eV": 0.0, "states_at_fermi_level_per_eV_per_atom": 0.52, "unenhanced_sommerfeld_coefficient_mJ_per_K2_per_mol_of_atoms": 1.22, "density_g_per_cm3": 9.21, "volume_Å3_per_atom": 22.27, "magnetic_order": "none", "formation_energy_with_spin_orbit_eV_per_atom": -0.761, "band_gap_with_spin_orbit_eV": 0.0, "states_at_fermi_level_with_spin_orbit_per_eV_per_atom": 0.48, "dimensions_of_bonding": 3, "is_polar": true, "nearest_neighbours_Å": {"Au–Ga": 2.53, "Au–Au": 2.77, "Ca–Au": 3.1}, "neighbours": {"Ca1": "8 Au (4 at 3.10, 2 at 3.19 and 2 at 3.20 Å), 4 Ga at 3.29 Å and 2 Ca at 3.66 Å", "Ca2": "10 Au (4 at 3.15, 2 at 3.30 and 4 at 3.33 Å), 2 Ga at 3.26 Å and 2 Ca at 3.66 Å", "Au1": "3 Au (1 at 2.77 and 2 at 2.78 Å) and 6 Ca (4 at 3.15 and 2 at 3.20 Å)", "Au2": "2 Ga at 2.53 Å, 1 Au at 2.77 Å and 6 Ca (2 at 3.19 and 4 at 3.33 Å)", "Au3": "1 Ga at 2.56 Å, 2 Au at 2.78 Å and 6 Ca (4 at 3.10 and 2 at 3.30 Å)", "Ga": "3 Au (2 at 2.53 and 1 at 2.56 Å) and 6 Ca (2 at 3.26 and 4 at 3.29 Å)"}, "shortest_distances_of_other_pairs_Å": {"Ga–Ga": 3.66}, "lowest_mixture_of_other_formulas": [{"formula": "Ca5Au6Ga4", "space_group": "Cm", "share_of_atoms": 0.625, "formation_energy_eV_per_atom": -0.773, "structure_is_by_analogy": true}, {"formula": "CaAu2", "space_group": "Imma", "share_of_atoms": 0.375, "formation_energy_eV_per_atom": -0.763, "structure_is_from": "the Materials Project"}], "energy_above_that_mixture_meV_per_atom": 17}, "notes_on_the_results": {"notes": ["Another structure of this formula, one built by analogy with a form of Ca₂Au₃Zn, in space group Cm, lies 15 meV per atom below the crystal. That structure has a formation energy of −0.767 eV per atom and 21.9 Å³ per atom, and is listed with 6 atoms in its primitive cell. On its own mesh of k-points, that structure's gap is zero in r²SCAN.", "The relaxed crystal is itself among the listed phases, one from Alexandria.", "No lower state came from starting with parallel spins."]}, "run_times": {"relaxation_and_ground_state": ["The learned potential PET-MAD, first guess at the structure, which DFT may not use (6 atoms): 10 s on 4 vCPUs (Intel Xeon).", "r²SCAN single point, 5 runs (6 atoms): from 11 s (252 k-points, light settings) to 24 s (660 k-points) on 4 vCPUs (AMD EPYC), summing to 88 s.", "r²SCAN relaxation (6 atoms, 280 k-points, 5 steps): 24 s on 4 vCPUs (AMD EPYC).", "r²SCAN relaxation (6 atoms, 660 k-points, 5 steps): 15 s on 16 vCPUs (AMD EPYC).", "r²SCAN single point with band energies (6 atoms, 336 k-points, bands at 300 k-points): 11 s on 16 vCPUs (AMD EPYC).", "r²SCAN single point with density of states (6 atoms, 128 k-points, 1,024-point k-mesh for the density of states): 25 s on 4 vCPUs (AMD EPYC).", "r²SCAN+SOC single point with density of states (6 atoms, 128 k-points, 1,024-point k-mesh for the density of states): 26 s on 16 vCPUs (AMD EPYC).", "Together these used 24 vCPU-minutes."]}}